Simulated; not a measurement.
{"formula": "Co0.25Cr0.75Si", "space_group": "P2_13", "property": "random alloy", "of": {"alloy": "Co1-xCrxSi", "x": 0.75}, "method": {"name": "r²SCAN on a special quasirandom cell of 64 atoms, at 0 K and without the entropy of mixing", "program": "The DFT code, and icet 4.0 for the arrangement", "known_error": "We have no test on such alloys, and in our tests on eight alloys of two metals, the mixing energy missed the measured or fitted one by 17 meV per atom on average, and by 48 in Cu–Au."}, "notes": ["In our tests on metals, r²SCAN made strong magnets' moments 14% too large on average, and gave moments to many that have no magnetic order, which can also shift a mixing energy.", "r²SCAN puts the magnetic metals Cr, Fe and Co too low in energy beside many of their compounds, so one that has been made can seem unstable, most of all where that element is among its competing phases. In our tests, the formation energies of CoSb, Co₂P, Zr₂Co, HfCo₂, FeGe, FeSi and Cr₃Si lay about 0.1 to 0.2 eV per atom above measured ones, but those of Pt's alloys with Cr or Fe (CrPt₃, FePt, FePt₃ and Fe₃Pt) lay about as far below."], "values": {"mixing_energy_meV_per_atom": 37.3, "interaction_parameter_eV_per_shared_site": 0.398, "formation_energy_eV_per_atom": -0.209, "net_spin_moment_μB_per_atom": 0.09, "mean_sizes_of_spin_moments_in_atomic_spheres_μB": {"Cr": 1.28, "Co": 0.37}, "density_g_per_cm3": 5.74, "volume_Å3_per_atom": 11.84, "volume_above_vegards_law_percent": -0.2}, "structure": {"cell": {"a": 4.559}, "sites": [[{"Co": 0.25, "Cr": 0.75}, "4a", 0.1119, 0.1119, 0.1119], ["Si", "4a", 0.4045, 0.4045, 0.4045]], "relaxed_in": "r²SCAN", "starting_structure": "one between the relaxed CoSi and CrSi, both begun in the structure of CoSi, which is a measured one from the Crystallography Open Database"}, "ground_state": {"method": "r²SCAN", "program": "dft", "energy_above_hull_meV_per_atom": 94}, "notes_on_the_results": {"notes": ["Among measured and predicted phases the hull is of CrSi2 (I4/mmm), CrCoSi (Pnma) and Cr5Si3 (P6_3/mcm), and lies 57 meV per atom below the end members in this structure, from which the mixing energy is taken.", "The mixing energy takes the end members on the cell's own k-points, and would be 37.3 meV per atom with them on their usual meshes. In our tests on small cells of metals, the k-points left errors of up to 4 meV per atom in the mixing energy.", "The cell's spins were started in the ferrimagnetic order that was found for CrSi. No other start was tried, so a lower state may exist, and a real alloy's spins may be disordered. The mixing energy is taken from each end member's own lowest state, which for CoSi has no moments.", "Of its spins, 4 of the 6 on Co and 6 of the 22 on Cr ended against the net moment, and 2 of the 22 on Cr had turned over.", "The structure is the supercell's average, in CoSi's symmetry, and the atoms lie up to 0.14 Å from its sites. A learned potential took the relaxation's first steps, and DFT finished it.", "The formation energy is relative to antiferromagnetic bcc Cr, ferromagnetic fcc Co (lower in r²SCAN than its usual form) and diamond Si.", "The CrSi₂ on the hull lies 21 meV per atom below a measured form, which is in space group P6_422 (COD 1532201).", "The Cr₅Si₃ on the hull lies 29 meV per atom below a measured form, which is in space group I4/mcm (COD 1527284)."]}, "run_times": {"this_property": ["The learned potential PET-OMat, first guess at the structure, which DFT may not use, 2 runs (8 atoms): 9 to 12 s each on 4 vCPUs (AMD EPYC).", "r²SCAN single point, 6 runs (8 atoms): from 7 s (432 k-points, light settings) to 33 s (432 k-points, spin-polarised, light settings) on 4 vCPUs (Intel Xeon), summing to 1.8 min.", "r²SCAN single point, 5 runs: from 9 s (16 atoms, 6×6×6 k-mesh, spin-polarised, light settings) to 20 s (8 atoms, 1,200 k-points) on 16 vCPUs, summing to 65 s.", "r²SCAN relaxation (8 atoms, 432 k-points, 8 steps): 22 s on 4 vCPUs (Intel Xeon).", "r²SCAN single point with band energies, 2 runs (8 atoms, 9×9×9 k-mesh): 11 s (bands at 9 k-points) and 15 s (bands at 162 k-points) on 4 vCPUs (Intel Xeon).", "r²SCAN single point with band energies (8 atoms, 9×9×9 k-mesh, bands at 508 k-points): 16 s on 16 vCPUs (Intel Xeon).", "r²SCAN single point, 9 runs (8 atoms): from 8 s (432 k-points, light settings) to 28 s (1,024 k-points, spin-polarised) on 4 vCPUs (Intel Xeon), summing to 2.5 min.", "r²SCAN single point, 17 runs (spin-polarised): from 10 s (16 atoms, 6×6×6 k-mesh, light settings) to 7.9 min (64 atoms, 150 k-points) on 16 vCPUs (Intel Xeon), summing to 15 min.", "r²SCAN relaxation, 9 runs (spin-polarised): from 7 s (8 atoms, 432 k-points, 5 steps) to 17 min (64 atoms, 4×4×4 k-mesh, 7 steps) on 16 vCPUs (Intel Xeon), summing to 21 min.", "r²SCAN single point with band energies (8 atoms, 1,024 k-points, bands at 342 k-points, spin-polarised): 33 s on 16 vCPUs (Intel Xeon).", "The learned potential PET-OMat, relaxations of the shaken end members, with the choice of their supercell (64 atoms): 22 s on 4 vCPUs (AMD EPYC).", "icet and the learned potential PET-OMat, search for a special quasirandom structure, and its relaxation to start DFT from (64 atoms): 27 s on 4 vCPUs (AMD EPYC).", "r²SCAN relaxation, unconverged (64 atoms, 4×4×4 k-mesh, spin-polarised, 6 steps): 53 min on 16 vCPUs (Intel Xeon).", "Together these used 25 vCPU-hours.", "Its runs, timed or not, include those on its pure end members."]}}